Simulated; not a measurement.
{"formula": "CuAu14In", "space_group": "Amm2", "property": "Bader charges", "method": {"name": "r²SCAN, with Bader's analysis of the density", "program": "our DFT code", "known_error": "In our tests on over 100 crystals, our DFT code's and VASP's mean charges of an element differed by 0.01 e in the median, and by about 0.3 e at most, in perchlorates, where our DFT code's match a calculation with all the electrons."}, "notes": ["Sites are numbered by element in the order of the structure's list, and are given only where an element's atoms differ by 0.05 e or more.", "A Bader charge is not an oxidation state: in a salt it's usually smaller, and in an alloy it also counts how the atoms share the space.", "Our own script averages the atoms' charges, and gives any maximum of the density on a bond between two like atoms of a non-metal or metalloid to those atoms.", "Electrons between the atoms, as in an electride, count as an atom's unless the density has a maximum there.", "The values leave out spin–orbit coupling."], "structure": {"cell": {"a": 9.507, "b": 5.87, "c": 9.991}, "sites": [["Cu", "2a", 0, 0, 0], ["Au", "2b", 0.5, 0, 0.1587], ["Au", "2b", 0.5, 0, 0.6592], ["Au", "4c", 0.2444, 0, 0.8307], ["Au", "4c", 0.2524, 0, 0.3294], ["Au", "4d", 0, 0.2476, 0.2499], ["Au", "4e", 0.5, 0.2485, 0.9104], ["Au", "8f", 0.2434, 0.246, 0.078], ["In", "2a", 0, 0, 0.4991]], "relaxed_in": "r²SCAN", "starting_structure": "a calculated one from the Alexandria database"}, "values": {"mean_charges_e": {"Cu": 0.34, "Au": -0.09, "In": 0.89}, "charges_of_unlike_sites_e": {"Au1": -0.03, "Au2": -0.02, "Au3": -0.04, "Au4": -0.06, "Au5": -0.22, "Au6": -0.01, "Au7": -0.13}, "mean_basin_volumes_Å3": {"Cu": 12.3, "Au": 18.0, "In": 15.1}}, "ground_state": {"method": "r²SCAN", "program": "our DFT code", "energy_above_hull_meV_per_atom": 17, "magnetic_order": "none"}, "run_times": {"this_property": ["Our DFT code, r²SCAN single point with Bader charges (16 atoms, 768 k-points): 1.8 min on 16 vCPUs (Intel Xeon)."]}}